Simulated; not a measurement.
{"formula": "Zr6CuBi2", "space_group": "P-62m", "property": "phonon-limited electrical resistivity", "method": {"name": "Harmonic phonons and their coupling to the electrons by linear response in r²SCAN, without spin–orbit coupling, and then the Boltzmann equation, whose result our own script scales to the converged plasma energy", "program": "dft", "known_error": "In our tests it gave 0.35 to 1.6 times the measured resistivities of 37 compounds, and typically 0.85 times."}, "notes": ["The mesh of phonons stands for a supercell 11 Å wide. The electrons' smearing of 0.4 eV, with which the phonons were calculated, can hide a weak charge-density wave. For the sums over the Fermi surface, the phonons and their coupling were interpolated onto a much denser mesh.", "The resistivity that is given without an axis is the inverse of the conductivity's mean over directions, the mean free path is a mean too, and the plasma energy a root mean square.", "Spin–orbit coupling is left out, which may matter with Bi.", "In our tests on 20 superconductors, λ in r²SCAN was typically 1.5 times the value inferred from experiment."], "caution": "Some of these results are doubtful; see the notes after them.", "values": {"resistivity_300K_microohm_cm": 61, "resistivity_by_axis_300K_microohm_cm": {"a": 140, "c": 29}, "resistivity_rise_300K_percent_per_K": 0.36, "resistivity_77K_microohm_cm": 10, "resistivity_of_8nm_wire_along_best_of_three_axes_300K_microohm_cm": 33, "current_weighted_mean_free_path_300K_nm": 3.5, "drude_lifetime_300K_fs": 10, "electronic_thermal_conductivity_by_wiedemann_franz_300K_W_per_m_K": 12, "plasma_energy_eV": 2.8, "plasma_energy_by_axis_eV": {"a": 1.7, "c": 4.1}, "root_mean_square_fermi_speed_1e6_m_per_s": 0.3, "states_of_both_spins_at_fermi_level_per_eV_per_atom": 0.76, "electron_phonon_coupling_lambda": 0.36, "transport_electron_phonon_coupling": 0.41, "phonon_energy_below_which_half_of_the_transport_coupling_lies_meV": 16, "phonon_energy_below_which_half_of_the_resistivity_at_77K_lies_meV": 12}, "structure": {"cell": {"a": 7.82, "c": 3.814}, "sites": [["Zr", "3f", 0.3965, 0, 0], ["Zr", "3g", 0.7632, 0, 0.5], ["Cu", "1a", 0, 0, 0], ["Bi", "2d", "1/3", "2/3", 0.5]], "relaxed_in": "r²SCAN", "starting_structure": "a calculated one from the Materials Project"}, "ground_state": {"method": "r²SCAN", "program": "dft", "energy_above_hull_meV_per_atom": 0, "magnetic_order": "none"}, "notes_on_the_results": {"notes": ["In μΩ cm, the resistivity is 1207 times the transport coupling, λ_tr, over the square of the plasma energy in eV, times 0.96 for how fully 300 K excites the phonons, and times 0.98 for the rest: the current favours the states that scatter least, and the bands change within kT of the Fermi level. The rise with temperature and the value at 77 K are by Ziman's formula, which at 77 K lay 10 to 80% above the full Boltzmann equation in our tests.", "The wire is a square one along c, the best of three directions at right angles, whose walls scatter every electron diffusely. Wires in other directions may differ: in our two tests on cubic metals, they gave up to 7% more in NiAl, and about twice as much in ReO₃.", "The mean free path isn't scaled to the converged plasma energy, and its convergence with the mesh for the Fermi surface wasn't checked. With an eighth of the points on the mesh for the Fermi surface, the resistivity comes out 4% lower, and changes by up to 6% along single directions, and the wire's differs by 1%. That is usually mostly the coarser mesh's own error, and no error bar. The full mesh's density of states is within 3% of the converged one. The phonons' own mesh wasn't refined. At q = (0, 0, 0.5) and q = (0.5, 0, 0.5) in the reciprocal axes of the cell that is given, where a distortion would double the primitive cell, the phonons are merely interpolated, so an instability there could be missed."]}, "run_times": {"this_property": ["r²SCAN single point, 2 runs (9 atoms): 8 s (54 k-points) and 22 s (637 k-points) on 4 vCPUs (AMD EPYC).", "r²SCAN relaxation (9 atoms, 250 k-points, 3 steps): 20 s on 4 vCPUs (AMD EPYC).", "r²SCAN DFPT electron–phonon coupling with its ground state, Boltzmann resistivity and Eliashberg equations (9 atoms, 324 k-points, 12-point q-mesh, 6,144-point fine k- and q-mesh): 45 min on 60 vCPUs (AMD EPYC).", "Together these used 45 vCPU-hours."]}}